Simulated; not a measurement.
{"formula": "CsCu2SnCl8", "space_group": "P-1", "property": "refractive index and optical absorption", "method": {"name": "r²SCAN+rVV10 by independent particles, moved to HSE06's gap, without excitons, local fields, phonons or spin–orbit coupling", "program": "dft", "known_error": "We have no test on magnets, and in our tests on 54 other crystals with direct gaps over 1.2 eV, it missed the refractive index measured below the gap by 3% on average."}, "notes": ["The onsets share the error of HSE06's gap. In our tests on 44 magnetic insulators of 3d metals, HSE06 missed the measured gap, mostly an edge of absorption, by 0.7 eV on average, and was usually too wide.", "The remaining notes are on the crystal's structure and ground state.", "r²SCAN binds monovalent Cu in halides too weakly against divalent Cu and the metal, by 0.3 to 0.5 eV for each Cu atom in our tests against measurement. So it makes the real CuCl, CuBr and CuI unstable, and halides with less Cu too stable.", "Without a U, the gap in r²SCAN+rVV10 of a compound with moments on an open d shell can be several times too narrow.", "r²SCAN+rVV10 can choose the wrong magnetic order, or give one to a crystal that really has none."], "caution": "Some of these results are doubtful; see the notes after them.", "values": {"refractive_index_at_long_wavelengths": 2.15, "electronic_permittivity": 4.62, "refractive_index_at_589_nm": 1.94, "refractive_index_at_589_nm_by_polarisation": {"at 31° from c": 1.81, "at 35° from b": 1.87, "at 28° from a": 2.12}, "birefringence_at_long_wavelengths": 0.583, "birefringence_at_589_nm": 0.309, "abbe_number": null, "onset_of_direct_absorption_at_1_per_μm_eV": 0.96, "onset_above_band_gap_eV": 0.05, "onset_of_direct_absorption_at_10_per_μm_eV": 0.96, "direct_absorption_at_589_nm_per_μm": 1.4, "efficiency_of_an_ideal_solar_cell_0.5_μm_thick_by_direct_absorption_percent": 17.1}, "structure": {"cell": {"a": 6.659, "b": 6.133, "c": 8.781, "alpha": 64.23, "beta": 84.12, "gamma": 71.87}, "sites": [["Cs", "1a", 0, 0, 0], ["Cu", "2i", 0.4361, 0.0359, 0.1647], ["Sn", "1b", 0, 0, 0.5], ["Cl", "2i", 0.1404, 0.2875, 0.2336], ["Cl", "2i", 0.2144, 0.6532, 0.447], ["Cl", "2i", 0.3016, 0.9631, 0.6656], ["Cl", "2i", 0.4351, 0.3067, 0.8847]], "relaxed_in": "r²SCAN+rVV10", "starting_structure": "a calculated one from the Alexandria database"}, "ground_state": {"method": "r²SCAN+rVV10", "program": "dft", "energy_above_hull_meV_per_atom": 75, "magnetic_order": "antiferromagnetic", "kind_of_order_is_decided_in_this_method": false}, "notes_on_the_results": {"notes": ["Every transition is moved up by 0.57 eV, which makes the least direct gap 0.96 eV, as in HSE06. The band gap in HSE06 is 0.91 eV, and without phonons nothing is absorbed between the two.", "The transition across r²SCAN+rVV10's least direct gap is weak: its Kane energy 2|p|²/m is 0.06 eV, as a mean over polarisations. No transition at that point up to 3.0 eV higher has a mean Kane energy of 1 eV. But absorption is strong just above that gap, so the transition across the least direct gap doesn't describe the edge.", "Some polarisation reaches 1 per μm at 0.96 eV, and each has done so by 1.76 eV. But they don't all reach it at once until 2.56 eV.", "Up to 8 eV, the mean ε₂, smoothed by 0.1 eV, has 7 peaks, of which the lowest in energy and the most prominent are 4.6 at 1.0 eV, 2.2 at 3.4 eV, 1.9 at 6.0 eV and 3.5 at 7.1 eV.", "Light of 589 nm lies above the direct gap, so the index there is the real part of a complex one, which we haven't tested and which can change fast with the wavelength. The mean index rises by 0.3017 from 656 to 486 nm, for an Abbe number of 3.1, which doesn't count, since the crystal absorbs at or near those wavelengths.", "Sunlight (AM1.5G) offers 52.1 mA/cm² above the band gap of 0.91 eV, of which a film 500 nm thick on a mirror, with no reflection at its front, absorbs 30.4. With only the radiative loss of a perfect absorber with that gap, a film's efficiency would be 17.1%. That is as uncertain as the absorption near the edge.", "The shift exceeds the gap that it corrects, so the strength of the absorption near the edge is uncertain. Where that absorption is strong, the index is uncertain too, even at long wavelengths. In a magnet one shift for all transitions is crude, and those within an ion's own shell, which colour many such crystals, are missing.", "The remaining notes are on the crystal's structure and ground state.", "The crystal's relaxation moved far from the starting structure.", "The crystal's strongest bonds, judged by their lengths, formed layers before its relaxation, and now form a three-dimensional network.", "The magnetic order is undecided, since the lowest states are too close to rank with confidence.", "The gap depends on the order: in r²SCAN+rVV10 and on the same k-points, another state, with a net moment of 1.0 μB per formula unit, has a gap that is 0.12 eV narrower."]}, "run_times": {"this_property": ["HSE06 single point with band energies, 2 runs (24 atoms, 12 k-points, bands at 8 k-points, spin-polarised): 42 to 43 s each on 32 vCPUs (Intel Xeon).", "PBEsol+U single point, 2 runs (24 atoms, 6 k-points, spin-polarised): 18 to 21 s each on 4 vCPUs (Intel Xeon).", "PBEsol+U search for the lowest filling of the orbitals (24 atoms, 6 k-points, spin-polarised, light settings): 40 s on 4 vCPUs (Intel Xeon).", "r²SCAN+rVV10 single point with independent-particle optics (24 atoms, 72 k-points, 36-point k-mesh for the optics, 228 bands, k·p interpolation between the k-points, spin-polarised): 2.1 min on 16 vCPUs (Intel Xeon).", "r²SCAN+rVV10 single point with independent-particle optics (24 atoms, 72 k-points, 1 k-point for the optics, 31 empty bands, spin-polarised): 2.6 min on 16 vCPUs (Intel Xeon).", "Together these used 2.1 vCPU-hours."]}}